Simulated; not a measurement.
{"material": "GaN with B on 4.17% of the cation sites, as a (0001) film at -3% biaxial strain", "wanted": "its permittivity, stiffness and piezoelectric constants", "series": ["GaN with 2 B on cation sites, in a cell of 48 formula units, as a film: the strain changes", "GaN with n B on cation sites, in a cell of 48 formula units, as a film at -3% strain: the number n changes"], "method": "Plane-wave PAW DFT in our DFT code, at 0 K, in a neutral periodic cell of 48 formula units, Ga46B2N48, with a smooth cutoff centred at 570 eV (510 in HSE06). Structures were searched with the learned potential PET-MAD, and relaxed on the forces of r²SCAN+rVV10. The cations are in one fixed quasi-random arrangement. The film is a bulk cell with no surfaces, whose plane is held at this strain from the same composition's stress-free wurtzite phase (positive is tensile). Its height is free. Values in r²SCAN, PBEsol and LDA are each relaxed again in that functional, on its own lattice. Gaps are between the last filled and the first empty level on four k-points that include Γ, after a search for lower electronic states, and HSE06's are on the r²SCAN+rVV10 structures. Optical permittivities and Born charges are by perturbation theory, on k-points that our DFT code refines. The ions' harmonic response, the stiffness and the Berry phases are by finite differences on a shifted 2×2×2 k-mesh.", "definitions": "Permittivities are relative and at fixed strain, stiffnesses are at fixed field, and piezoelectric constants are the proper ones. All are those of one domain, with no part from moving walls, hopping defects or a change of phase. Axis 3 is c, from a cation to the anion that it bonds along c, and the tensors are averaged about it. d33f = e33/C33 and e31f = e31 − e33·C13/C33 are a clamped film's, kt² = e33²/(e33² + ε₀·ε33·C33), and the sound speed is the longitudinal one at open circuit. Stiffnesses are the slopes of the stress in the strained state, and C13 is that of σ3. The effective polar frequency is that at which one vibration with all the Born charges' strength would give the ions' part of the permittivity. The shifts are means along axis 3, for a field or a strain along it, and linearity is tested only there. Coordinations are Hoppe's effective ones.", "known_errors": ["Mean errors of r²SCAN+rVV10 against measurements at room temperature, with marks that were set beforehand: undoped wurtzites' stiffness, 5% on 15 values (mark 10%); undoped wurtzites' piezoelectric constants, 17% on 6 values (mark 20%); undoped wurtzites' static permittivity, 8% on 5 values (mark 15%); d33 in wurtzite alloys other than AlScN, 57% on 4 values (mark 30%), which misses; their gain in d33, 37% on 6 changes with doping (mark 50%); wurtzites' optical permittivity, 12% on 11 values (mark 10%) and 37% on 5 changes with doping (mark 50%), which misses.", "For GaN alone, the sizes were off by these amounts: static permittivity +0 to +1% (2 values); stiffness −2 to +5% (5 values); optical permittivity +1% (1 value).", "Most alloys' measured values are films' or resonators', and laboratories differ by up to about half, so that error may not all be the method's. Strained films, GaN's piezoelectric constants and hosts other than AlN, GaN and ZnO weren't checked against measurements.", "Against denser k-meshes, in three alloys, the semilocal permittivities, stiffnesses and e33 moved by 0.2% at most, and the shears' e by under 2%.", "In 8 polar cells VASP, along our DFT code's patterns of shifts, differed on average by 12.6% in the ions' part of ε33, 1.2% in e33 and 0.3% in C33.", "In 12 nitride alloys, the standard deviation between two or three quasi-random arrangements was 0 to 8% in e33, 1 to 12% in d33f and 0 to 5% in ε33."], "phases": {"wurtzite": {"static_permittivity_33": {"r²SCAN+rVV10": 10.36, "r²SCAN": 10.47, "PBEsol": 10.92, "LDA": 10.45}, "static_permittivity_11": {"r²SCAN+rVV10": 8.92, "r²SCAN": 8.96, "PBEsol": 9.42, "LDA": 9.08}, "optical_permittivity_33": {"r²SCAN+rVV10": 5.61, "r²SCAN": 5.6, "PBEsol": 6.07, "LDA": 5.89}, "optical_permittivity_11": {"r²SCAN+rVV10": 5.18, "r²SCAN": 5.16, "PBEsol": 5.6, "LDA": 5.43}, "e33_C_per_m2": {"r²SCAN+rVV10": 0.39, "r²SCAN": 0.33, "PBEsol": 0.39, "LDA": 0.46}, "e31_C_per_m2": {"r²SCAN+rVV10": -0.71, "r²SCAN": -0.69, "PBEsol": -0.71, "LDA": -0.74}, "e15_C_per_m2": {"r²SCAN+rVV10": -0.46, "r²SCAN": -0.43, "PBEsol": -0.44, "LDA": -0.47}, "d33f_pm_per_V": {"r²SCAN+rVV10": 0.82, "r²SCAN": 0.69, "PBEsol": 0.85, "LDA": 0.95}, "e31f_C_per_m2": {"r²SCAN+rVV10": -0.8, "r²SCAN": -0.76, "PBEsol": -0.8, "LDA": -0.85}, "thickness_coupling_kt2_percent": {"r²SCAN+rVV10": 0.3, "r²SCAN": 0.2, "PBEsol": 0.3, "LDA": 0.5}, "C33_GPa": {"r²SCAN+rVV10": 481, "r²SCAN": 473, "PBEsol": 456, "LDA": 489}, "C11_GPa": {"r²SCAN+rVV10": 429, "r²SCAN": 426, "PBEsol": 405, "LDA": 430}, "C12_GPa": {"r²SCAN+rVV10": 186, "r²SCAN": 182, "PBEsol": 176, "LDA": 189}, "C13_GPa": {"r²SCAN+rVV10": 115, "r²SCAN": 111, "PBEsol": 109, "LDA": 119}, "C44_GPa": {"r²SCAN+rVV10": 94, "r²SCAN": 95, "PBEsol": 89, "LDA": 94}, "sound_speed_along_c_km_per_s": {"r²SCAN+rVV10": 8.68, "r²SCAN": 8.63, "PBEsol": 8.48, "LDA": 8.66}, "gap_eV": {"r²SCAN+rVV10": 2.54, "r²SCAN": 2.54, "PBEsol": 2.05, "LDA": 2.28, "HSE06": 3.47}, "lattice_constants_A": {"r²SCAN+rVV10": [3.056, 5.21], "r²SCAN": [3.063, 5.218], "PBEsol": [3.061, 5.22], "LDA": [3.033, 5.176]}, "what_explains_them_in_r²SCAN+rVV10": {"c_over_a": 1.705, "mean_u": 0.3688, "least_and_most_buckling_of_a_column_A": [0.65, 0.81], "volume_per_cation_site_A3": 21.07, "density_g_per_cm3": 6.405, "by_element": {"Ga": {"coordination": 4.0, "bond_A": 1.912, "bader_charge_e": 1.67, "born_charge_11_33_e": [2.59, 2.76], "shift_against_N_pm_per_MV_per_cm": 0.2, "shift_against_N_pm_per_percent_of_strain": 0.7}, "B": {"coordination": 4.0, "bond_A": 1.626, "bader_charge_e": 2.24, "born_charge_11_33_e": [2.33, 2.51], "shift_against_N_pm_per_MV_per_cm": 0.22, "shift_against_N_pm_per_percent_of_strain": -0.62}, "N": {"coordination": 3.8, "bond_A": 1.887, "bader_charge_e": -1.7, "born_charge_11_33_e": [-2.58, -2.75]}}, "mean_stress_in_the_plane_GPa": -15.5, "effective_polar_frequency_11_33_per_cm": [606, 573], "ions'_part_of_the_permittivity_33": {"linear": 4.75, "between fields of ±1 MV/cm": 4.75}, "with_the_ions_clamped": {"e33_C_per_m2": -0.96, "C33_GPa": 537}, "ions'_part_of_e33_C_per_m2": {"linear": 1.35, "between strains of ±0.5%": 1.35}}}}, "changes": {"from": "GaN with B on 4.17% of the cation sites, as a (0001) film at 0% biaxial strain", "the wurtzite phase's static permittivity along c": {"r²SCAN+rVV10": -0.28, "r²SCAN": -0.26, "PBEsol": -0.33, "LDA": -0.31, "methods_agree_on_the_sign": "yes"}, "the wurtzite phase's e33, in C/m²": {"r²SCAN+rVV10": -0.35, "r²SCAN": -0.34, "PBEsol": -0.32, "LDA": -0.32, "methods_agree_on_the_sign": "yes"}, "the wurtzite phase's d33 with its plane clamped, in pm/V": {"r²SCAN+rVV10": -0.96, "r²SCAN": -0.96, "PBEsol": -0.96, "LDA": -0.9, "methods_agree_on_the_sign": "yes"}, "the wurtzite phase's thickness coupling kt², in %": {"r²SCAN+rVV10": -1.1, "r²SCAN": -1.0, "PBEsol": -1.0, "LDA": -1.0, "methods_agree_on_the_sign": "yes"}, "the wurtzite phase's C33, in GPa": {"r²SCAN+rVV10": 67, "r²SCAN": 64, "PBEsol": 64, "LDA": 69, "methods_agree_on_the_sign": "yes"}}, "r²SCAN+rVV10_structure_of_the_wurtzite_phase": {"cell_A": [[9.169, 0.0, 0.0], [0.0, 10.587, 0.0], [0.0, 0.0, 10.419]], "fractional_positions": {"Ga": "0.0006 0.9983 0.0004; 0.1685 0.2477 0.0006; 0.9968 0.1661 0.2498; 0.1673 0.4142 0.2509; 0.0041 0.9999 0.5003; 0.1695 0.2421 0.5003; 0.9991 0.1665 0.7515; 0.1669 0.4152 0.7507; 0.0006 0.5001 0.0005; 0.1671 0.7525 0.0001; 0.9960 0.6670 0.2506; 0.1706 0.9190 0.2561; 0.0034 0.5007 0.5009; 0.1719 0.7556 0.5010; 0.9993 0.6681 0.7505; 0.1708 0.9193 0.7427; 0.3344 0.9990 0.9985; 0.4989 0.2497 0.0003; 0.3362 0.1614 0.2552; 0.5019 0.4223 0.2509; 0.4974 0.2440 0.5007; 0.3339 0.1621 0.7431; 0.5016 0.4171 0.7504; 0.3332 0.5000 0.0001; 0.5036 0.7500 0.0051; 0.3383 0.6662 0.2498; 0.5010 0.9134 0.2557; 0.3331 0.4989 0.5016; 0.4990 0.7533 0.4929; 0.3351 0.6673 0.7509; 0.4963 0.9169 0.7418; 0.6650 0.9990 0.9995; 0.8325 0.2517 0.0008; 0.6667 0.1676 0.2504; 0.8303 0.4246 0.2513; 0.6615 0.0007 0.5008; 0.8332 0.2521 0.5008; 0.6670 0.1666 0.7511; 0.8316 0.4191 0.7499; 0.6660 0.5046 0.0063; 0.8293 0.7475 0.0062; 0.8282 0.9109 0.2508; 0.6637 0.5046 0.4931; 0.8295 0.7475 0.4935; 0.6660 0.6673 0.7488; 0.8329 0.9144 0.7503", "B": "0.3340 0.9997 0.4956; 0.6655 0.6678 0.2468", "N": "0.9981 0.9954 0.1868; 0.1690 0.2454 0.1864; 0.9983 0.1663 0.4338; 0.1687 0.4111 0.4356; 0.9987 0.9998 0.6846; 0.1662 0.2486 0.6844; 0.9991 0.1663 0.9364; 0.1668 0.4152 0.9352; 0.0017 0.5001 0.1849; 0.1671 0.7520 0.1865; 0.0044 0.6700 0.4349; 0.1898 0.9289 0.4438; 0.0008 0.5006 0.6856; 0.1675 0.7499 0.6852; 0.9988 0.6683 0.9368; 0.1679 0.9182 0.9292; 0.3372 0.9962 0.1820; 0.4994 0.2531 0.1862; 0.3342 0.1421 0.4432; 0.4977 0.4123 0.4348; 0.3340 0.9997 0.6572; 0.5006 0.2502 0.6847; 0.3343 0.1648 0.9297; 0.5023 0.4176 0.9364; 0.3323 0.4999 0.1840; 0.5225 0.7405 0.1947; 0.3328 0.6651 0.4336; 0.4777 0.9283 0.4428; 0.3335 0.4999 0.6861; 0.5009 0.7489 0.6785; 0.3352 0.6681 0.9369; 0.4992 0.9148 0.9297; 0.6648 0.0000 0.1853; 0.8312 0.2557 0.1853; 0.6676 0.1670 0.4343; 0.8339 0.4200 0.4351; 0.6672 0.0000 0.6850; 0.8332 0.2514 0.6855; 0.6666 0.1664 0.9356; 0.8309 0.4192 0.9360; 0.6653 0.5248 0.1946; 0.8102 0.7376 0.1943; 0.6632 0.6699 0.4083; 0.8325 0.9173 0.4352; 0.6658 0.5019 0.6792; 0.8322 0.7488 0.6796; 0.6660 0.6672 0.9320; 0.8330 0.9140 0.9366"}}, "run_times": ["one phase's search with PET-MAD, and its r²SCAN+rVV10 relaxations in our DFT code (96 atoms): 129 s on 4 vCPUs (AMD EPYC).", "one phase's search with PET-MAD, and its r²SCAN+rVV10 relaxations in our DFT code (96 atoms): 105 s on 8 vCPUs (AMD EPYC).", "one phase's r²SCAN+rVV10 relaxations in our DFT code as a clamped film, with starts and steps from PET-MAD (96 atoms): 87 s on 8 vCPUs (AMD EPYC).", "r²SCAN+rVV10 relaxations and responses to fields and strains, for 1 phase, in our DFT code (96 atoms): 94 s on one H200.", "the phases relaxed again in r²SCAN, in our DFT code, with steps from PET-MAD (96 atoms): 93 s on 8 vCPUs (AMD EPYC).", "r²SCAN relaxations and responses to fields and strains, for 1 phase, in our DFT code (96 atoms): 70 s on one H200.", "the phases relaxed again in PBEsol, in our DFT code, with steps from PET-MAD (96 atoms): 47 s on 8 vCPUs (AMD EPYC).", "PBEsol relaxations and responses to fields and strains, for 1 phase, in our DFT code (96 atoms): 54 s on one H200.", "the phases relaxed again in LDA, in our DFT code, with steps from PET-MAD (96 atoms): 76 s on 8 vCPUs (AMD EPYC).", "LDA relaxations and responses to fields and strains, for 1 phase, in our DFT code (96 atoms): 48 s on one H200.", "HSE06 single points in our DFT code, with a search for lower electronic states (96 atoms): 11 s on one H200."]}